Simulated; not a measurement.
{"property": "binding energies and charge levels of a defect pair", "host": "monoclinic ZrO₂", "formula": "ZrO2", "space_group": "P2_1/c", "defect": "C on a site of O next to Sr on a site of Zr", "symbol": "C_O–Sr_Zr", "method": "The defects' values and the gaps are calculated by DFT, and not measured. The main ones are the hybrid HSE06's, with PBE0's and r²SCAN's beside them where those were obtained. The program is the DFT code, a plane-wave PAW code, at 420 eV, with one mean-value k-point in each supercell. In every functional the cell is held at r²SCAN's lattice, and the host's sites and the distances between them are r²SCAN's. At each charge r²SCAN relaxed many starts in the small cell (sites, bonds made or broken, spins and random moves), and the best of those in the main cell. HSE06 then relaxed the best few at the charges that might be stable, with further starts where a carrier might settle on one atom. PBE0, whose gap is wider, relaxed HSE06's lowest states again. Charged cells have Kumagai and Oba's correction (Phys. Rev. B 89, 195205), by our own code, with the static permittivity. Band edges are the perfect crystal's in the same functional, a hybrid's from a coarse mesh plus r²SCAN's change to a fine one, and they aren't shifted to the measured gap. As a check of the size, r²SCAN's lowest structures were relaxed again in the large cell. There is no spin–orbit coupling, dispersion term or vibrational energy. Each run's spin is collinear and fixed. Open shells with no net spin were tried only on dangling bonds in a covalent crystal, or where some moments had turned over by themselves. Holes on separate anions were mostly tried only with parallel spins, so their net spin is undecided.", "known_error": "Against 60 measured levels of pairs, most of them in Si and none a deep one in an oxide, this method's HSE06 missed by 0.09 eV on average and by at most 0.42, so close levels or spins may be in the wrong order, and 14 of the 60 came out metastable or at or beyond a band's edge. Against 18 measured binding energies HSE06 missed by 0.21 eV on average and by at most 0.74, nearly always binding too strongly. Other functionals' values weren't checked against measurements. Levels in wide-gap oxides and nitrides are probably less sure, since they move with the share of exact exchange. The large cell moved about 95% of r²SCAN's levels and bindings by 0.09 eV or less, though it tends to move a layered host's further. Searching 61 defects again, with three times the random moves, found a lower state in HSE06 for 5 of them, by 0.2 to 0.5 eV, and at 7 of 183 stable charges.", "definitions": "The two parts are nearest neighbours of their kinds of site, and an interstitial lies beside its partner or on an atom beside it. A binding energy is the separate parts' energy less the pair's, so it's positive where they attract. At a fixed charge the parts share it in the cheapest way that their counted states allow, which may leave a hole (h⁺) or an electron (e⁻) to the crystal. At a given Fermi level each has its own stable charge, and electrons come and go at that level. A neutral defect is the lowest of its neutral state and its charged ones with their carriers given to the crystal, at the band's edge or self-trapped. Each charge has the lowest sites, shape and spin that were found for it, so a level may join states on unlike sites. Levels are thermodynamic. Stable charges, structures and unlabelled values are HSE06's. A level at or just beyond an edge is of a localised state, and may lie inside the real gap, above all where HSE06's is too narrow. Another functional's values are for the same charges, from its own valence band, and may lie outside its own gap. They're left out where no such state was obtained in it, or its lowest isn't counted. A state isn't counted if a carrier has over 30% of its weight spread on the far half of the atoms, so shallow, hydrogen-like levels are missing, and such a donor or acceptor shows as charged across the gap. Nor is one in which the host breaks down at an extreme charge, by joining its anions with more holes than the parts bring or by further atoms leaving their sites, though most that have a milder charge's shape do count, as do most pairs with v_O at +2. Such states weren't searched in full. A state's energy is its cell's less the perfect cell's, with its electrons exchanged at the valence band's top and no reservoir for its atoms. Its nearest atoms are in Å from its middle. An atom's moment is the spin in its share of the cell, which can be a neighbour's dangling bond's. A small v is a vacancy.", "notes_with_values_in_HSE06_unless_they_name_another_method": ["Some of these results are doubtful; see the notes after them."], "band_gap_eV": {"HSE06": 5.21, "PBE0": 5.97, "r2SCAN": 4.16}, "binding_energies": {"at_fixed_charge": [{"reaction": "C_O(+6) + Sr_Zr(-2) → C_O–Sr_Zr(+4)", "binding_eV": {"HSE06": 2.77, "PBE0": 2.79, "r2SCAN": 2.82, "r2SCAN_in_the_large_cell": 2.8}}, {"reaction": "C_O(+4) + Sr_Zr(-2) → C_O–Sr_Zr(+2)", "binding_eV": {"HSE06": 2.3, "PBE0": 2.3, "r2SCAN": 2.29, "r2SCAN_in_the_large_cell": 2.34}}, {"reaction": "C_O(+2) + Sr_Zr(-2) → C_O–Sr_Zr(0)", "binding_eV": {"HSE06": 1.43, "PBE0": 1.42, "r2SCAN": 1.35, "r2SCAN_in_the_large_cell": 1.36}}, {"reaction": "C_O(+1) + Sr_Zr(-2) → C_O–Sr_Zr(-1)", "binding_eV": {"HSE06": 1.03, "PBE0": 1.04, "r2SCAN": 0.93, "r2SCAN_in_the_large_cell": 0.95}}, {"reaction": "C_O(0) + Sr_Zr(-2) → C_O–Sr_Zr(-2)", "binding_eV": {"HSE06": 0.49, "PBE0": 0.49, "r2SCAN": 0.55, "r2SCAN_in_the_large_cell": 0.57}}, {"reaction": "C_O(-2) + Sr_Zr(-2) → C_O–Sr_Zr(-4)", "binding_eV": {"HSE06": -1.45, "PBE0": -1.46, "r2SCAN": -1.43, "r2SCAN_in_the_large_cell": -1.46}}], "by_fermi_level_in_HSE06": [{"fermi_level": "the host's own trapped hole's", "reaction": "C_O(+6) + Sr_Zr(+2) + 4 e⁻ → C_O–Sr_Zr(+4)", "doubt": "Undecided, since in HSE06 it would move by -0.8 eV with the rearranged states that aren't counted.", "binding_eV": {"HSE06": 0.21}}, {"fermi_level": "mid-gap", "reaction": "C_O(+3) + Sr_Zr(-2) → C_O–Sr_Zr(+4) + 3 e⁻", "binding_eV": {"HSE06": 2.5}}, {"fermi_level": "the conduction band's bottom", "reaction": "C_O(-2) + Sr_Zr(-2) → C_O–Sr_Zr(-4)", "binding_eV": {"HSE06": -1.45}}], "between_neutral_defects_in_HSE06": {"binding_eV": {"HSE06": 4.75}, "with_their_carriers_in_the_crystal": []}, "further_apart_in_r2SCAN": {"charge": -4, "about": "Some pairings beyond nearest neighbours, on the nearest pair's kinds of site, each relaxed once at its spin, with no search. A negative energy means that it's bound more strongly.", "pairings": [{"sites_apart_Å": 3.88, "energy_above_the_nearest_pair_eV": {"r2SCAN": -0.9}}, {"sites_apart_Å": 4.05, "energy_above_the_nearest_pair_eV": {"r2SCAN": -0.76}}, {"sites_apart_Å": 4.27, "energy_above_the_nearest_pair_eV": {"r2SCAN": -0.75}}, {"sites_apart_Å": 4.4, "energy_above_the_nearest_pair_eV": {"r2SCAN": -0.83}}, {"sites_apart_Å": 4.47, "energy_above_the_nearest_pair_eV": {"r2SCAN": -0.74}}, {"sites_apart_Å": 4.52, "energy_above_the_nearest_pair_eV": {"r2SCAN": -0.51}}, {"sites_apart_Å": 4.63, "energy_above_the_nearest_pair_eV": {"r2SCAN": -0.77}}, {"sites_apart_Å": 4.94, "energy_above_the_nearest_pair_eV": {"r2SCAN": -0.9}}]}}, "stable_charges_in_HSE06": [4, 2, 0, -1, -2, -4], "charge_transition_levels": [{"transition": "(+4/+2)", "above_valence_band_eV": {"HSE06": 2.71, "PBE0": 3.08, "r2SCAN": 1.87, "r2SCAN_in_the_large_cell": 1.85}, "below_conduction_band_in_HSE06_eV": 2.5}, {"transition": "(+2/0)", "above_valence_band_eV": {"HSE06": 3.25, "PBE0": 3.64, "r2SCAN": 2.5, "r2SCAN_in_the_large_cell": 2.49}, "below_conduction_band_in_HSE06_eV": 1.96}, {"transition": "(0/-1)", "above_valence_band_eV": {"HSE06": 3.28, "PBE0": 3.66, "r2SCAN": 2.5, "r2SCAN_in_the_large_cell": 2.51}, "below_conduction_band_in_HSE06_eV": 1.93}, {"transition": "(-1/-2)", "above_valence_band_eV": {"HSE06": 3.55, "PBE0": 3.95, "r2SCAN": 2.83, "r2SCAN_in_the_large_cell": 2.84}, "below_conduction_band_in_HSE06_eV": 1.66}, {"transition": "(-2/-4)", "above_valence_band_eV": {"HSE06": 3.88, "PBE0": 4.27, "r2SCAN": 3.1, "r2SCAN_in_the_large_cell": 3.14}, "below_conduction_band_in_HSE06_eV": 1.33}], "levels_of_metastable_charges_between": [{"transition": "(+4/+3)", "above_valence_band_eV": {"HSE06": 3.26, "r2SCAN": 2.43}, "below_conduction_band_in_HSE06_eV": 1.95}, {"transition": "(+3/+2)", "above_valence_band_eV": {"HSE06": 2.16, "r2SCAN": 1.31}, "below_conduction_band_in_HSE06_eV": 3.04}, {"transition": "(+2/+1)", "above_valence_band_eV": {"HSE06": 3.29, "PBE0": 3.67, "r2SCAN": 2.52, "r2SCAN_in_the_large_cell": 2.48}, "below_conduction_band_in_HSE06_eV": 1.92}, {"transition": "(+1/0)", "above_valence_band_eV": {"HSE06": 3.21, "PBE0": 3.6, "r2SCAN": 2.47, "r2SCAN_in_the_large_cell": 2.5}, "below_conduction_band_in_HSE06_eV": 2.0}, {"transition": "(-2/-3)", "above_valence_band_eV": {"HSE06": 3.98, "r2SCAN": 3.12}, "below_conduction_band_in_HSE06_eV": 1.23}, {"transition": "(-3/-4)", "above_valence_band_eV": {"HSE06": 3.78, "r2SCAN": 3.09}, "below_conduction_band_in_HSE06_eV": 1.43}], "parts_alone": {"C_O": {"stable_charges_in_HSE06": [6, 4, 3, -2], "charge_transition_levels": [{"transition": "(+6/+4)", "above_valence_band_eV": {"HSE06": 2.47, "PBE0": 2.84, "r2SCAN": 1.6, "r2SCAN_in_the_large_cell": 1.63}, "below_conduction_band_in_HSE06_eV": 2.73}, {"transition": "(+4/+3)", "above_valence_band_eV": {"HSE06": 2.59, "PBE0": 2.96, "r2SCAN": 1.79, "r2SCAN_in_the_large_cell": 1.76}, "below_conduction_band_in_HSE06_eV": 2.61}, {"transition": "(+3/-2)", "above_valence_band_eV": {"HSE06": 2.95, "PBE0": 3.34, "r2SCAN": 2.2, "r2SCAN_in_the_large_cell": 2.21}, "below_conduction_band_in_HSE06_eV": 2.26}], "levels_of_metastable_charges_between": [{"transition": "(+6/+5)", "above_valence_band_eV": {"HSE06": 3.04, "PBE0": 3.4, "r2SCAN": 2.19, "r2SCAN_in_the_large_cell": 2.17}, "below_conduction_band_in_HSE06_eV": 2.17}, {"transition": "(+5/+4)", "above_valence_band_eV": {"HSE06": 1.91, "PBE0": 2.28, "r2SCAN": 1.02, "r2SCAN_in_the_large_cell": 1.08}, "below_conduction_band_in_HSE06_eV": 3.3}, {"transition": "(+3/+2)", "above_valence_band_eV": {"HSE06": 3.04, "PBE0": 3.44, "r2SCAN": 2.27, "r2SCAN_in_the_large_cell": 2.24}, "below_conduction_band_in_HSE06_eV": 2.17}, {"transition": "(+2/+1)", "above_valence_band_eV": {"HSE06": 2.88, "PBE0": 3.27, "r2SCAN": 2.08, "r2SCAN_in_the_large_cell": 2.09}, "below_conduction_band_in_HSE06_eV": 2.32}, {"transition": "(+1/0)", "above_valence_band_eV": {"HSE06": 3.0, "PBE0": 3.4, "r2SCAN": 2.45, "r2SCAN_in_the_large_cell": 2.46}, "below_conduction_band_in_HSE06_eV": 2.2}, {"transition": "(0/-1)", "above_valence_band_eV": {"HSE06": 3.06, "PBE0": 3.43, "r2SCAN": 2.12, "r2SCAN_in_the_large_cell": 2.12}, "below_conduction_band_in_HSE06_eV": 2.15}, {"transition": "(-1/-2)", "above_valence_band_eV": {"HSE06": 2.76, "PBE0": 3.15, "r2SCAN": 2.1, "r2SCAN_in_the_large_cell": 2.12}, "below_conduction_band_in_HSE06_eV": 2.45}]}, "Sr_Zr": {"stable_charges_in_HSE06": [2, 0, -2], "charge_transition_levels": [{"transition": "(+2/0)", "above_valence_band_eV": {"HSE06": 0.35, "PBE0": 0.72}, "below_conduction_band_in_HSE06_eV": 4.86}, {"transition": "(0/-2)", "above_valence_band_eV": {"HSE06": 1.28, "PBE0": 1.67, "r2SCAN": 0.52, "r2SCAN_in_the_large_cell": 0.53}, "below_conduction_band_in_HSE06_eV": 3.93}], "levels_of_metastable_charges_between": [{"transition": "(+2/+1)", "above_valence_band_eV": {"HSE06": 0.53, "PBE0": 0.91}, "below_conduction_band_in_HSE06_eV": 4.68}, {"transition": "(+1/0)", "above_valence_band_eV": {"HSE06": 0.17, "PBE0": 0.54, "r2SCAN": -0.39, "r2SCAN_in_the_large_cell": -0.35}, "below_conduction_band_in_HSE06_eV": 5.03}, {"transition": "(0/-1)", "above_valence_band_eV": {"HSE06": 1.52, "PBE0": 1.9, "r2SCAN": 0.61, "r2SCAN_in_the_large_cell": 0.63}, "below_conduction_band_in_HSE06_eV": 3.69}, {"transition": "(-1/-2)", "above_valence_band_eV": {"HSE06": 1.05, "PBE0": 1.43, "r2SCAN": 0.42, "r2SCAN_in_the_large_cell": 0.43}, "below_conduction_band_in_HSE06_eV": 4.16}]}}, "states": [{"method": "HSE06", "charge": 4, "stable_for_fermi_levels_eV": [0.0, 2.71], "net_spin_μB": 0, "structure": "One O lies between the sites, with 1 C at 1.26 Å, 4 O at 2.19 to 2.82 Å, 2 Zr at 2.39 to 2.41 Å and 1 Sr at 2.65 Å. One Sr lies on a 7-fold site of Zr, with 7 O at 2.28 to 2.65 Å. One C lies between the sites, with 3 O at 1.26 to 1.28 Å and 3 Zr at 2.55 to 2.84 Å. A 3-fold site of O is empty, 1.23 Å from the O, 1.91 Å from the Sr and 2.26 Å from the C. A 3-fold site of O is empty, 1.88 Å from the O, 3.66 Å from the Sr and 2.42 Å from the C. The two empty sites are 2.80 Å apart.", "energy_eV": {"HSE06": 952.699}, "of_which_Kumagai_Oba_correction_eV": 1.229, "nearest_atoms": ["O 0.42 0.34 0.05", "Sr -1.10 -1.54 -1.05", "C 0.04 1.53 -0.16", "O -0.01 1.96 -1.36", "O -0.27 2.32 0.79", "O 2.12 -0.14 2.72", "O 0.09 -3.35 -1.78", "Zr 1.45 -1.48 1.24", "O -2.00 -0.02 -2.56", "Zr 2.09 0.91 -1.56", "Zr 0.88 1.04 3.95", "O 0.88 0.10 -3.01", "O -0.36 -2.12 1.18", "Zr -2.05 1.39 1.74", "O -0.86 2.01 3.33", "O -2.82 -2.87 0.08", "O -2.47 0.04 0.28", "O -2.40 -2.81 -2.76", "O 2.87 -0.21 0.08", "O 2.42 2.39 -0.04", "O -0.34 -0.51 4.46", "Zr -1.35 3.80 -1.05", "O -2.73 2.55 0.03", "O 1.92 2.51 2.60", "O 2.38 -2.83 -0.02"], "next_state_found": {"method": "HSE06", "higher_by_eV": {"HSE06": 0.11}, "net_spin_μB": 0, "structure": "One C lies between the sites, with 3 O at 1.25 to 1.28 Å, 2 Zr at 2.57 to 2.65 Å and 1 Sr at 2.63 Å. One Sr lies 0.42 Å from a 7-fold site of Zr, with 7 O at 2.20 to 2.91 Å and 1 C at 2.63 Å. A 3-fold site of O is empty, 2.50 Å from the C and 1.84 Å from the Sr. Those two atoms are 2.63 Å apart. Of the host's other atoms, these have drawn apart: Zr–O from 2.16 to 2.81 Å and O–Zr from 2.17 to 2.84 Å."}}, {"method": "HSE06", "charge": 3, "stable_for_fermi_levels_eV": null, "net_spin_μB": 1, "structure": "One O lies between the sites, with 1 C at 1.34 Å, 5 O at 2.24 to 2.86 Å, 2 Zr at 2.28 to 2.31 Å and 1 Sr at 2.69 Å. One Sr lies on a 7-fold site of Zr, with 7 O at 2.29 to 2.69 Å. One C lies between the sites, with 3 O at 1.34 to 1.35 Å and 3 Zr at 2.49 to 2.72 Å. A 3-fold site of O is empty, 1.26 Å from the O, 1.89 Å from the Sr and 2.27 Å from the C. A 3-fold site of O is empty, 1.84 Å from the O, 3.64 Å from the Sr and 2.37 Å from the C. The two empty sites are 2.80 Å apart. Its largest moments, in μB, are 0.51 on C, 0.12 on O and 0.10 on O.", "energy_eV": {"HSE06": 955.959}, "of_which_Kumagai_Oba_correction_eV": 0.696}, {"method": "HSE06", "charge": 2, "stable_for_fermi_levels_eV": [2.71, 3.25], "net_spin_μB": 0, "structure": "One C lies between the sites, with 2 O at 1.30 Å and 2 Zr at 2.36 to 2.64 Å. One Sr lies on a 7-fold site of Zr, with 6 O at 2.34 to 2.47 Å and 1 C at 2.93 Å. A 3-fold site of O is empty, 4.46 Å from the C and 2.03 Å from the Sr. Those two atoms are 2.93 Å apart.", "energy_eV": {"HSE06": 958.122}, "of_which_Kumagai_Oba_correction_eV": 0.299, "nearest_atoms": ["C -0.20 2.32 -0.68", "Sr 0.68 -0.39 0.02", "O -0.95 1.26 -0.57", "O -0.44 3.15 0.29", "Zr -2.43 -3.13 0.34", "O 1.48 1.24 1.49", "O -0.24 -1.21 -1.97", "O 1.75 -1.58 1.73", "Zr 1.11 2.63 -2.63", "O 2.37 -1.62 -1.13", "Zr 0.36 -2.68 2.77", "O -1.40 -3.58 2.12", "O 2.00 1.21 -1.32", "O 0.06 4.36 -2.09", "O -0.56 1.43 -3.08", "Zr -2.57 2.24 0.49", "O -0.87 -1.08 3.20", "O -1.00 -4.37 -0.41", "O 2.31 3.76 -1.00", "Zr 0.82 4.99 -0.12", "O -2.85 -1.55 -1.01", "O 1.33 -4.14 1.39", "O -3.28 -1.48 1.58"], "next_state_found": {"method": "HSE06", "higher_by_eV": {"HSE06": 0.03}, "net_spin_μB": 0, "structure": "One O lies between the sites, with 1 C at 1.28 Å, 6 O at 2.22 to 2.82 Å, 2 Zr at 2.42 to 2.80 Å and 1 Sr at 2.43 Å. One Sr lies on a 7-fold site of Zr, with 6 O at 2.30 to 2.43 Å and 1 C at 2.58 Å. One C lies between the sites, with 2 O at 1.28 to 1.32 Å, 3 Zr at 2.44 to 2.82 Å and 1 Sr at 2.58 Å. A 3-fold site of O is empty, 1.10 Å from the O, 2.14 Å from the Sr and 2.26 Å from the C. A 3-fold site of O is empty, 2.20 Å from the O, 2.27 Å from the Sr and 1.25 Å from the C. The two empty sites are 2.85 Å apart. Of the host's other atoms, these have drawn apart: Zr–O from 2.16 to 3.15 Å."}}, {"method": "HSE06", "charge": 1, "stable_for_fermi_levels_eV": null, "net_spin_μB": 1, "structure": "One Sr lies on a 7-fold site of Zr, with 6 O at 2.31 to 2.44 Å and 1 C at 2.54 Å. One C lies between the sites, with 2 O at 1.34 to 1.43 Å, 3 Zr at 2.43 to 2.77 Å and 1 Sr at 2.54 Å. A 3-fold site of O is empty, 2.02 Å from the Sr and 1.53 Å from the C. Those two atoms are 2.54 Å apart. Its largest moments, in μB, are 0.55 on C and 0.11 on O.", "energy_eV": {"HSE06": 961.41}, "of_which_Kumagai_Oba_correction_eV": 0.058}, {"method": "HSE06", "charge": 0, "stable_for_fermi_levels_eV": [3.25, 3.28], "net_spin_μB": 0, "structure": "One C lies between the sites, with 2 O at 1.44 to 1.53 Å, 3 Zr at 2.17 to 2.45 Å and 1 Sr at 2.79 Å. One Sr lies on a 7-fold site of Zr, with 6 O at 2.29 to 2.55 Å and 1 C at 2.79 Å. A 3-fold site of O is empty, 1.29 Å from the C and 1.83 Å from the Sr. Those two atoms are 2.79 Å apart.", "energy_eV": {"HSE06": 964.622}, "of_which_Kumagai_Oba_correction_eV": 0, "nearest_atoms": ["C 1.29 -0.04 0.21", "Sr -1.43 -0.44 -0.25", "O 1.74 -1.37 0.56", "O 2.31 0.83 0.96", "Zr 1.40 2.04 -0.78", "Zr 0.76 -0.22 2.31", "O -0.38 -2.31 -1.04", "O -2.39 1.03 -1.80", "O -0.88 -1.23 1.97", "O -2.83 1.10 1.03", "Zr 3.61 -0.61 -0.37", "O -3.26 -1.80 0.85", "O -2.79 -1.72 -1.99", "O -0.44 2.94 -0.87", "O 0.53 1.28 -2.54", "O 3.01 0.93 -1.75", "O -0.30 1.45 2.65", "O 2.46 -1.69 -1.95"], "next_state_found": {"method": "HSE06", "higher_by_eV": {"HSE06": 0.04}, "net_spin_μB": 0, "structure": "One Sr lies on a 7-fold site of Zr, with 6 O at 2.32 to 2.45 Å and 1 C at 2.63 Å. One C lies between the sites, with 2 O at 1.41 to 1.50 Å, 4 Zr at 2.42 to 2.76 Å and 1 Sr at 2.63 Å. A 3-fold site of O is empty, 1.98 Å from the Sr and 1.45 Å from the C. Those two atoms are 2.63 Å apart."}}, {"method": "HSE06", "charge": -1, "stable_for_fermi_levels_eV": [3.28, 3.55], "net_spin_μB": 1, "structure": "One C lies 0.87 Å from a 3-fold site of O, with 1 O at 1.43 Å and 2 Zr at 2.16 to 2.27 Å. One Sr lies on a 7-fold site of Zr, with 6 O at 2.29 to 2.50 Å and 1 C at 2.90 Å. Those two atoms are 2.90 Å apart. Its largest moments, in μB, are 0.69 on C.", "energy_eV": {"HSE06": 967.898}, "of_which_Kumagai_Oba_correction_eV": 0.089, "nearest_atoms": ["C -0.36 0.36 -1.36", "Sr 0.36 -0.36 1.36", "O -0.20 0.87 -2.69", "Zr 1.01 2.01 -1.18", "Zr -2.24 -0.82 -0.87", "O -1.60 -1.46 0.95", "O -0.86 1.42 2.17", "O 1.16 -1.92 2.95", "O 1.63 -2.00 0.11", "O 2.11 0.97 0.31", "O 1.59 0.85 3.17", "O -2.90 0.76 -2.20", "O -0.87 3.03 -1.52", "O -0.96 -2.34 -1.52", "O 2.39 0.77 -2.30"], "next_state_found": {"method": "HSE06", "higher_by_eV": {"HSE06": 0.02}, "net_spin_μB": 1, "structure": "One C lies 0.89 Å from a 4-fold site of O, with 1 O at 1.39 Å, 3 Zr at 2.13 to 2.51 Å and 1 Sr at 2.61 Å. One Sr lies on a 7-fold site of Zr, with 6 O at 2.29 to 2.48 Å and 1 C at 2.61 Å. Those two atoms are 2.61 Å apart. Its largest moments, in μB, are 0.59 on C and 0.19 on O."}}, {"method": "HSE06", "charge": -2, "stable_for_fermi_levels_eV": [3.55, 3.88], "net_spin_μB": 0, "structure": "One C lies 0.80 Å from a 4-fold site of O, with 1 O at 1.53 Å, 3 Zr at 2.08 to 2.33 Å and 1 Sr at 2.56 Å. One Sr lies on a 7-fold site of Zr, with 6 O at 2.30 to 2.50 Å and 1 C at 2.56 Å. Those two atoms are 2.56 Å apart.", "energy_eV": {"HSE06": 971.448}, "of_which_Kumagai_Oba_correction_eV": 0.337, "nearest_atoms": ["C -0.65 0.76 -0.80", "Sr 0.65 -0.76 0.80", "O -2.00 1.16 -1.40", "Zr -1.64 1.79 0.72", "Zr -1.06 -0.68 -2.28", "O 2.62 0.28 1.34", "Zr 1.03 2.11 -1.70", "O 1.96 -2.60 0.13", "O -0.54 0.79 2.29", "O -1.01 -2.12 2.02", "O -0.48 -2.18 -0.89", "O 1.52 -1.61 2.97", "O -0.43 3.42 -0.68", "O 0.53 0.59 -3.23"], "next_state_found": {"method": "HSE06", "higher_by_eV": {"HSE06": 0.17}, "net_spin_μB": 0, "structure": "One C lies between the sites, with 1 O at 1.52 Å and 3 Zr at 2.17 to 2.39 Å. One Sr lies on a 7-fold site of Zr, with 6 O at 2.28 to 2.47 Å. A 3-fold site of O is empty, 1.28 Å from the C and 2.18 Å from the Sr. Those two atoms are 3.24 Å apart."}}, {"method": "HSE06", "charge": -3, "stable_for_fermi_levels_eV": null, "net_spin_μB": 1, "structure": "One C lies on a 4-fold site of O, with 3 Zr at 2.15 to 2.20 Å, 1 Sr at 2.48 Å and 1 O at 2.66 Å. One Sr lies on a 7-fold site of Zr, with 6 O at 2.29 to 2.46 Å and 1 C at 2.48 Å. Those two atoms are 2.48 Å apart. Its largest moments, in μB, are 0.72 on C.", "energy_eV": {"HSE06": 975.424}, "of_which_Kumagai_Oba_correction_eV": 0.758}, {"method": "HSE06", "charge": -4, "stable_for_fermi_levels_eV": [3.88, 5.21], "net_spin_μB": 0, "structure": "One C lies on a 4-fold site of O, with 3 Zr at 2.04 to 2.10 Å, 1 Sr at 2.43 Å and 1 O at 2.60 Å. One Sr lies on a 7-fold site of Zr, with 6 O at 2.29 to 2.49 Å and 1 C at 2.43 Å. Those two atoms are 2.43 Å apart.", "energy_eV": {"HSE06": 979.201}, "of_which_Kumagai_Oba_correction_eV": 1.29, "nearest_atoms": ["C -0.63 0.81 0.65", "Sr 0.63 -0.81 -0.65", "Zr 0.11 2.14 2.01", "Zr -2.03 -0.37 1.57", "Zr -1.64 1.72 -0.96", "O 2.60 0.26 -0.21", "O 1.83 -2.64 -1.38", "O -0.19 0.75 -2.23", "O 1.48 -1.65 1.49", "O -0.63 -2.05 -2.38", "O -1.11 -2.16 0.51", "O -3.01 0.29 -0.27", "O -1.02 3.41 0.36", "O -0.97 0.62 3.37"], "next_state_found": {"method": "HSE06", "higher_by_eV": {"HSE06": 0.09}, "net_spin_μB": 0, "structure": "One C lies on a 4-fold site of O, with 3 Zr at 2.03 to 2.08 Å, 1 Sr at 2.38 Å and 1 O at 2.55 Å. One Sr lies on a 7-fold site of Zr, with 6 O at 2.30 to 2.51 Å and 1 C at 2.38 Å. Those two atoms are 2.38 Å apart."}}], "search": {"charges_tried": [-6, -5, -4, -3, -2, -1, 0, 1, 2, 3, 4, 5, 6], "r2SCAN_relaxations_in_the_small_cell": 796, "r2SCAN_relaxations_in_the_main_cell": 90, "HSE06_relaxations": 46}, "host_crystal": {"lattice": "relaxed in r²SCAN", "primitive_cell_Å": ["5.1540 0.0000 -0.0098", "0.0000 5.2256 0.0000", "-0.8618 0.0000 5.2606"], "atoms_Å": ["Zr 0.9036 0.2201 1.5249", "Zr 3.3885 5.0055 3.7259", "Zr 3.8195 2.8328 1.0956", "Zr 0.4727 2.3927 4.1552", "O -0.1904 3.8812 2.7459", "O 4.4826 1.3444 2.5049", "O 4.0516 1.2684 5.1352", "O 0.2405 3.9572 0.1156", "O 1.6574 0.8734 3.4432", "O 2.6348 4.3522 1.8076", "O 2.2039 3.4861 4.4379", "O 2.0883 1.7394 0.8129"], "static_permittivity_in_r2SCAN_xx_yy_zz": [22.5, 21.0, 16.8], "supercells": {"small": {"atoms": 72, "nearest_image_Å": 9.6}, "main": {"atoms": 144, "nearest_image_Å": 12.5, "matrix": [[-1, -2, -1], [1, -2, 1], [-2, 1, 1]], "k_point": [0.23, -0.23, 0.208]}, "large": {"atoms": 288, "nearest_image_Å": 16}}}, "notes_on_the_results": {"notes_with_values_in_HSE06_unless_they_name_another_method": ["C_O–Sr_Zr(+4) was, in r²SCAN, 0.14 eV lower with its parts further apart, which isn't counted.", "C_O–Sr_Zr(+4) has more of the host's atoms off their sites than at -4, so its further carriers may be held by the rearranged host as much as by the defect.", "C_O–Sr_Zr(+4) fits a point charge poorly, so its correction may be off by 0.2 eV, by a rough estimate.", "C_O(+6) has a charge correction of 2.8 eV, so its energy is less sure.", "C_O(+6) fits a point charge poorly, so its correction may be off by 0.2 eV, by a rough estimate.", "C_O(+4) has more of the host's atoms off their sites than at -2, so its further carriers may be held by the rearranged host as much as by the defect.", "C_O(+2) has another spin within 0.1 eV, so its spin is undecided.", "Sr_Zr(+2) has more bonds between the host's anions than at -2, so its further holes may be held by the rearranged host as much as by the defect.", "Sr_Zr(0) has more of the host's atoms off their sites than at -2, so its further carriers may be held by the rearranged host as much as by the defect.", "Sr_Zr(+1) has a state in which atoms of the host have joined or left their sites to take the further holes, which isn't counted. It would lie under the less positive charges for a Fermi level below 0.81 eV.", "Sr_Zr(+2) has a state in which atoms of the host have joined or left their sites to take the further holes, which isn't counted. It would lie under the less positive charges for a Fermi level below 0.77 eV. The state that is given lies 0.84 eV above it.", "In HSE06 the host traps a hole by itself, 0.17 eV from the band's edge, so a further one that a defect holds no more than 0.05 eV deeper isn't counted."]}, "run_times": ["search of many r²SCAN relaxations, four at a time, in the small cell, 17 runs (72 atoms): 720 to 1,966 s each on 16 vCPUs (AMD EPYC).", "r²SCAN relaxation, in the main cell, 99 runs: 39 to 284 s each on 8 vCPUs (AMD EPYC, Intel Xeon).", "HSE06 band edges, in the primitive cell (12 atoms): 15 s on 32 vCPUs (AMD EPYC).", "r²SCAN band edges, in the primitive cell, 2 runs (12 atoms): 4 to 33 s each on 32 vCPUs (AMD EPYC).", "HSE06 relaxation, in the main cell, 47 runs: 6 to 17 s each on one H100.", "r²SCAN relaxation, in the large cell, 9 runs: 4 to 11 s each on one H100.", "PBE0 relaxation, in the main cell, 9 runs: 6 to 16 s each on one H100.", "PBE0 band edges, in the primitive cell (12 atoms): 13 s on 32 vCPUs (AMD EPYC)."]}